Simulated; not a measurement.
{"formula": "Sc3CSb", "space_group": "Pm-3m", "property": "relaxed structure and formation energy", "method": {"name": "r²SCAN", "program": "dft", "known_error": "On compounds other than oxides and halides in our tests, it missed measured formation enthalpies by 0.06 eV per atom and volumes by 1.6% on average. Its competing phases and elements may have used one too. Put on one zero, their energies agreed within 0.13 meV per atom in nine of ten, but about one magnetic run in fifty ended in another state."}, "notes": ["A learned potential took the relaxation's first steps, and DFT finished it. No distortion of lower symmetry was looked for, except any that an order of spins or orbitals brings, so the crystal may be unstable against one.", "The values with spin–orbit coupling rest on a further run, with no atom moved. All the others leave it out.", "The hull is built from a list of measured and predicted phases of these elements, in the same method. Most of those were relaxed by a learned potential and then loosely by DFT, which in a few left the potential's cell as it was.", "In our tests the cohesive energies of 22 transition metals missed by 0.4 eV per atom on average, and a compound carries its elements' errors in proportion.", "The states at the Fermi level are averaged over about 0.1 eV.", "The formation energy is relative to hcp Sc (ferromagnetic in r²SCAN, unlike the real metal; the moments lower that metal by about 40 meV per Sc atom), graphite and rhombohedral Sb.", "Our list of phases has no other structure of this formula, so none was compared."], "structure": {"cell": {"a": 4.513}, "sites": [["Sc", "3c", 0, 0.5, 0.5], ["C", "1b", 0.5, 0.5, 0.5], ["Sb", "1a", 0, 0, 0]], "relaxed_in": "r²SCAN", "before_relaxation": {"source": "a calculated one, made by putting other elements into a structure from the Materials Project or the Crystallography Open Database and relaxing it with the learned potential PET-OMat", "space_group": "Pm-3m", "cell": {"a": 4.525}, "sites": [["Sc", "3c", 0, 0.5, 0.5], ["C", "1b", 0.5, 0.5, 0.5], ["Sb", "1a", 0, 0, 0]]}}, "values": {"formation_energy_eV_per_atom": -0.895, "energy_above_hull_meV_per_atom": 0, "cohesive_energy_eV_per_atom": 5.34, "band_gap_eV": 0.0, "states_at_fermi_level_per_eV_per_atom": 0.59, "unenhanced_sommerfeld_coefficient_mJ_per_K2_per_mol_of_atoms": 1.38, "density_g_per_cm3": 4.85, "volume_Å3_per_atom": 18.39, "magnetic_order": "none", "formation_energy_with_spin_orbit_eV_per_atom": -0.894, "band_gap_with_spin_orbit_eV": 0.0, "states_at_fermi_level_with_spin_orbit_per_eV_per_atom": 0.59, "dimensions_of_bonding": 3, "is_polar": false, "nearest_neighbours_Å": {"Sc–C": 2.26, "Sc–Sb": 3.19}, "neighbours": {"Sc": "2 C at 2.26 Å (180° apart), 8 Sc at 3.19 Å and 4 Sb at 3.19 Å", "C": "6 Sc at 2.26 Å [CSc₆ octahedron]", "Sb": "12 Sc at 3.19 Å [cuboctahedron]"}, "lowest_mixture_of_other_formulas": [{"formula": "Sc10C3Sb4", "space_group": "I4/mmm", "share_of_atoms": 0.85, "formation_energy_eV_per_atom": -0.936, "structure_is_from": "Alexandria"}, {"formula": "Sc2C", "space_group": "R-3m", "share_of_atoms": 0.15, "formation_energy_eV_per_atom": -0.579, "structure_is_by_analogy": true}], "energy_above_that_mixture_meV_per_atom": -13}, "notes_on_the_results": {"notes": ["The relaxed crystal is itself among the listed phases, one from OQMD.", "No lower state came from starting with parallel or opposed spins."]}, "run_times": {"relaxation_and_ground_state": ["The learned potential PET-MAD, first guess at the structure, which DFT may not use (5 atoms): 9 s on 4 vCPUs (AMD EPYC).", "r²SCAN single point, 11 runs: from 5 s (5 atoms, 500 k-points, light settings) to 24 s (10 atoms, 216 k-points, spin-polarised, light settings) on 4 vCPUs (AMD EPYC), summing to 1.9 min.", "r²SCAN relaxation (5 atoms, 500 k-points, 3 steps): 7 s on 4 vCPUs (AMD EPYC).", "r²SCAN single point with band energies (5 atoms, 500 k-points, bands at 118 k-points): 7 s on 4 vCPUs (AMD EPYC).", "r²SCAN single point with density of states (5 atoms, 256 k-points, 2,048-point k-mesh for the density of states): 7 s on 4 vCPUs (AMD EPYC).", "r²SCAN+SOC single point with density of states (5 atoms, 256 k-points, 2,048-point k-mesh for the density of states): 7 s on 16 vCPUs (AMD EPYC).", "Together these used 12 vCPU-minutes."]}}